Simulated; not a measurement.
{"formula": "Cu2MgAlS4", "space_group": "I-42m", "property": "plasma frequency and Fermi velocity", "method": {"name": "r²SCAN", "program": "The DFT code and BoltzTraP2 26.3.1", "known_error": "In our tests on 28 metals, its plasma frequencies missed the measured ones by 13% in the median and were mostly too high, most of all in the magnets Fe and FeSn, at 1.7 and 2.6 times the measured."}, "notes": ["BoltzTraP2 interpolated the bands from 153 irreducible k-points. The sums over the Fermi surface are at 300 K, without spin–orbit coupling. The plasma frequency is Drude's, unscreened. All electrons are taken to have one mean free path λ, which isn't calculated. Correlations that make electrons heavier are left out.", "These are the figures of the magnetic order that is given, and can change much with that order."], "caution": "The crystal's structure or ground state is in some doubt; see the notes after the results.", "values": {"plasma_frequency_eV": 1.83, "rms_fermi_velocity_1e5_m_per_s": 2.33, "resistivity_times_mean_free_path_1e-16_ohm_m2": 37.6, "lowest_plasma_frequency_eV": 1.11, "highest_plasma_frequency_eV": 2.1, "resistivity_times_mean_free_path_along_best_axis_1e-16_ohm_m2": 29.1, "resistivity_times_mean_free_path_along_worst_axis_1e-16_ohm_m2": 90.8, "spin_polarisation_of_current_percent": -85}, "structure": {"cell": {"a": 5.362, "c": 10.728}, "sites": [["Cu", "4d", 0, 0.5, 0.25], ["Mg", "2a", 0, 0, 0], ["Al", "2b", 0, 0, 0.5], ["S", "8i", 0.2361, 0.2361, 0.3713]], "relaxed_in": "r²SCAN", "starting_structure": "a calculated one from the Alexandria database"}, "ground_state": {"method": "r²SCAN", "program": "dft", "energy_above_hull_meV_per_atom": 40, "magnetic_order": "ferromagnetic", "kind_of_order_is_decided_in_this_method": false}, "notes_on_the_results": {"notes": ["The plasma frequency is 2.10 eV in the ab plane and 1.11 along c, with a root mean square of 1.83.", "The resistivity times λ is 29.1 × 10⁻¹⁶ Ω m² in the ab plane and 90.8 along c, with a harmonic mean of 37.6.", "The mean plasma frequency is 0.50 eV for the majority spin and 1.76 eV for the minority spin, which add in squares. In these sums the two spins have 0.09 and 0.36 states per eV and atom, with root-mean-square velocities of 1.43 and 2.50 × 10⁵ m/s. With one relaxation time, the current's spin polarisation is 85%, in favour of the minority spin.", "The remaining notes are on the crystal's structure and ground state.", "The magnetic order is undecided, since the lowest states are too close to rank with confidence. DFT often gives a metal weak moments that the real one lacks, so this one's may not be real."]}, "run_times": {"this_property": ["r²SCAN single point with band energies, 3 runs (8 atoms, 600 k-points, spin-polarised): from 14 s (bands at 50 k-points) to 34 s (bands at 320 k-points) on 16 vCPUs (AMD EPYC), summing to 67 s.", "BoltzTraP2, band interpolation and Boltzmann transport, 2 runs (8 atoms, 6 bands): 5 s (50 irreducible k-points) and 5 s (153 irreducible k-points) on 4 vCPUs (AMD EPYC).", "Together these used 19 vCPU-minutes."]}}